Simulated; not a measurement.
{"formula": "Ca4Si2O7F2", "space_group": "P2_1/c", "property": "self-trapping of a carrier as a small polaron", "of": {"carrier": "electron"}, "method": {"name": "r²SCAN supercell at one k-point, searched from several distortions in PBEsol, with the carrier's self-interaction avoided by taking its energy from an orbital of the distorted, neutral cell and its forces from a run with a twentieth of it, and corrected for the cell's size", "program": "VASP 6.6.1, with our DFT code for the permittivities, and pydefect 0.10.1 for the correction", "known_error": "In 34 cases in oxides and halides, of which only three were free holes, it agreed with measurement on whether a carrier traps itself."}, "notes": ["The remaining notes are on the crystal's structure and ground state.", "The gap in r²SCAN is typically 20 to 30% too narrow, by our tests."], "caution": "Some of these results are doubtful; see the notes after them.", "structure": {"cell": {"a": 7.524, "b": 10.527, "c": 10.88, "beta": 109.5}, "sites": [["Ca", "4e", 0.0296, 0.0847, 0.3159], ["Ca", "4e", 0.1639, 0.6326, 0.586], ["Ca", "4e", 0.3298, 0.1351, 0.9239], ["Ca", "4e", 0.4703, 0.5964, 0.2007], ["Si", "4e", 0.227, 0.194, 0.6326], ["Si", "4e", 0.3477, 0.6918, 0.8778], ["O", "4e", 0.0887, 0.2358, 0.4904], ["O", "4e", 0.2184, 0.0467, 0.67], ["O", "4e", 0.2291, 0.2187, 0.2559], ["O", "4e", 0.2209, 0.7195, 0.2599], ["O", "4e", 0.3024, 0.5447, 0.8374], ["O", "4e", 0.3612, 0.7324, 0.0242], ["O", "4e", 0.4363, 0.2292, 0.6209], ["F", "4e", 0.0748, -0.0005, 0.8968], ["F", "4e", 0.4274, 0.505, 0.6003]], "relaxed_in": "r²SCAN", "starting_structure": "a measured one from the Crystallography Open Database"}, "values": {"trapping_energy_eV": null}, "ground_state": {"method": "r²SCAN", "program": "our DFT code", "energy_above_hull_meV_per_atom": 0, "magnetic_order": "none"}, "notes_on_the_results": {"notes": ["The supercell has 120 atoms, and its images lie 11.0 Å apart. In that cell, at one mean-value k-point, away from Γ, VASP relaxed four starting distortions with PBEsol, and then with r²SCAN the lowest that stayed localised and the likeliest that didn't. In r²SCAN, at that k-point, the undistorted cell's lowest empty orbital is 49% on O, 38% on Ca, 6% on Si and 6% on F, counting only what lies within spheres about the atoms, which would miss much of it if it is s-like. The electron's level is the energy of the lowest empty orbital of the distorted, neutral cell.", "The numbers below aren't settled, and the electron may not be trapped at all, since it is spread over many atoms, and bound only by the correction for the cell's size.", "The electron traps itself, and gains 0.15 eV over a free one at the conduction-band bottom. Its level lies 2.42 eV below that edge, and the distortion costs 2.27 eV of that.", "21% of its orbital is on one Si, with 52% in all on three O nearby. The Si's 4 bonds to O, of 1.61 to 1.66 Å, lengthen by between 0.04 and 0.19 Å. The Si moves 0.33 Å relative to those neighbours.", "These energies already include pydefect's correction for the cell's small size, mostly for the ions' polarisation beyond it. It lowers the electron's energy by 0.43 eV and deepens its level by 0.86 eV, but those parts depend on the supercell, and only the totals belong to the crystal. The correction uses a high-frequency permittivity of 2.6 to 2.7 by axis, and a static permittivity of 7.8 to 9.0 by axis.", "Other starting structures left the electron on and around one O (one with 3 Ca and 1 Si neighbours), 0.17 eV higher. A lower state may have been missed, since the starting structures covered three of the four sites of Ca. The conduction-band bottom hardly lies on Si, so a better functional would move it and the trapped level differently, and the energy is less certain than usual.", "Hopping barrier: not settled, since hops are searched for in PBEsol, which doesn't hold the electron in this state."]}, "run_times": {"this_property": ["Our DFT code, r²SCAN single point (60 atoms, 20 k-points): 13 s on 16 vCPUs (AMD EPYC).", "Our DFT code, r²SCAN DFPT Γ-point phonons, permittivity and Born charges with their ground state (60 atoms, 20 k-points, further k-points of its own for the field's response): 6.3 min on 16 vCPUs (AMD EPYC).", "pydefect, finite-size charge corrections, 3 runs: 3 to 4 s each on 4 vCPUs, summing to 11 s."]}}